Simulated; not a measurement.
{"formula": "Ba5Au2", "space_group": "C2/c", "property": "relaxed structure and formation energy", "method": {"name": "r²SCAN", "program": "dft", "known_error": "On alloys and other crystals with few anions or none in our tests, it missed measured formation enthalpies by 0.05 eV per atom and volumes by 1.5% on average. Its competing phases and elements may have used any of our builds. Put on one zero, their energies agreed within 0.13 meV per atom in nine of ten, but about one magnetic run in fifty ended in another state."}, "notes": ["A learned potential took the relaxation's first steps, and DFT finished it. No distortion of lower symmetry was looked for, except any that an order of spins or orbitals brings, so the crystal may be unstable against one.", "The values with spin–orbit coupling rest on a further run, with no atom moved and the spins started along c. All the others leave it out.", "The hull is built from a list of measured and predicted phases of these elements, in the same method. Most of those were relaxed by a learned potential and then loosely by DFT, which in a few left the potential's cell as it was.", "In our tests the cohesive energies of 22 transition metals missed by 0.4 eV per atom on average, and a compound carries its elements' errors in proportion.", "The states at the Fermi level are averaged over about 0.1 eV.", "A label such as Ba1 counts that element's sites, in the structure's order.", "The formation energy is relative to bcc Ba and fcc Au.", "Our list of phases has no other structure of this formula, so none was compared.", "r²SCAN can give a metal moments that are too large, or that the real one lacks, and can choose the wrong order."], "caution": "Some of these results are doubtful; see the notes after them.", "structure": {"cell": {"a": 19.71, "b": 7.737, "c": 8.436, "beta": 98}, "sites": [["Ba", "4e", 0, 0.0687, 0.25], ["Ba", "8f", 0.0949, 0.4065, 0.9182], ["Ba", "8f", 0.2124, 0.0623, 0.3282], ["Au", "8f", 0.1085, 0.1983, 0.5828]], "relaxed_in": "r²SCAN", "before_relaxation": {"source": "a calculated one from the Open Quantum Materials Database", "space_group": "C2/c", "cell": {"a": 19.559, "b": 7.688, "c": 8.537, "beta": 97.81}, "sites": [["Ba", "4e", 0, 0.0739, 0.25], ["Ba", "8f", 0.0956, 0.4071, 0.9143], ["Ba", "8f", 0.2133, 0.0749, 0.3164], ["Au", "8f", 0.1113, 0.1978, 0.5811]]}}, "values": {"formation_energy_eV_per_atom": -0.481, "energy_above_hull_meV_per_atom": 9, "cohesive_energy_eV_per_atom": 2.91, "band_gap_eV": 0.0, "states_at_fermi_level_per_eV_per_atom": 1.03, "unenhanced_sommerfeld_coefficient_mJ_per_K2_per_mol_of_atoms": 2.43, "density_g_per_cm3": 5.63, "volume_Å3_per_atom": 45.5, "magnetic_order": "ferromagnetic", "kind_of_order_is_decided_in_this_method": false, "net_moment_μB_per_formula_unit": 0.51, "formation_energy_with_spin_orbit_eV_per_atom": -0.483, "band_gap_with_spin_orbit_eV": 0.0, "states_at_fermi_level_with_spin_orbit_per_eV_per_atom": 1.01, "dimensions_of_bonding": 3, "is_polar": false, "nearest_neighbours_Å": {"Ba–Au": 3.3}, "neighbours": {"Ba1": "4 Au (2 at 3.42 and 2 at 3.43 Å) and 8 Ba at 4.15 to 4.43 Å", "Ba2": "2 Au at 3.30 and 3.35 Å (142° apart) and 11 Ba at 4.27 to 4.71 Å [1 more Au at 4.32 Å]", "Ba3": "3 Au (1 at 3.34, 1 at 3.37 and 1 at 3.96 Å, the nearest two 102° apart) and 8 Ba at 4.15 to 4.43 Å", "Au": "7 Ba (6 at 3.30 to 3.43 and 1 at 3.96 Å)"}, "lowest_mixture_of_other_formulas": [{"formula": "Ba3Au", "space_group": "P6_322", "share_of_atoms": 0.571, "formation_energy_eV_per_atom": -0.436, "structure_is_from": "our own calculations"}, {"formula": "Ba2Au", "space_group": "Fd-3m", "share_of_atoms": 0.429, "formation_energy_eV_per_atom": -0.562, "structure_is_from": "Alexandria"}], "energy_above_that_mixture_meV_per_atom": 9}, "notes_on_the_results": {"notes": ["A rougher run with slight opposed spins ended close enough in energy to parallel spins that those may not be the lowest, so the kind of order isn't decided."]}, "run_times": {"relaxation_and_ground_state": ["The learned potential PET-MAD, first guess at the structure, which DFT may not use (14 atoms): 16 s on 4 vCPUs (AMD EPYC).", "r²SCAN single point, 2 runs (14 atoms): 14 s (50 k-points, light settings) and 78 s (18 k-points, spin-polarised) on 4 vCPUs (AMD EPYC).", "r²SCAN single point, 8 runs (spin-polarised, light settings): from 27 s (14 atoms, 64 k-points) to 70 s (14 atoms, 50 k-points) on 16 vCPUs (AMD EPYC), summing to 6.5 min.", "r²SCAN relaxation, 6 runs (14 atoms): from 27 s (162 k-points, 2 steps) to 2.9 min (72 k-points, spin-polarised, 8 steps) on 16 vCPUs (AMD EPYC), summing to 8.1 min.", "r²SCAN single point with band energies (14 atoms, 162 k-points, bands at 112 k-points, spin-polarised): 2.8 min on 16 vCPUs (AMD EPYC).", "r²SCAN single point with density of states (14 atoms, 36 k-points, 288-point k-mesh for the density of states, spin-polarised): 59 s on 16 vCPUs (AMD EPYC).", "r²SCAN+SOC single point with density of states (14 atoms, 36 k-points, 288-point k-mesh for the density of states): 3.0 min on 16 vCPUs (AMD EPYC).", "Together these used 5.8 vCPU-hours."]}}